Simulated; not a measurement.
{"formula": "IrCuAl2", "space_group": "Cmme", "property": "surface energy and work function", "of": {"face": "(0 0 1)", "termination": "half a plane of Cu, with Al at 0.89 Å beneath it as cut"}, "method": {"name": "r²SCAN on a slab", "program": "dft", "known_error": "In our r²SCAN tests, work functions were 0.2 eV too low on average and up to 0.7 (37 faces of 16 crystals), and five elements' mean surface energies within 21% of measurement; compounds' are untested."}, "notes": ["The surface stress is rough: in our test on one face of a metal, it went from 0.8 to 1.9 N/m with the mesh and the thickness.", "The cut leaves half of one plane on each side, and a face that ends in a whole plane can have very different values.", "The cut breaks 29.4 Cu–Al (2.54 to 2.60 Å), 19.6 Ir–Cu (2.90 Å) and 9.8 Ir–Al (2.56 Å) bonds per nm², for the two new faces together.", "The slab is bare and stoichiometric. A learned potential (PET-OMat) chose its cut and starting positions, from which r²SCAN relaxed it. A reconstruction may have been missed, and no other thickness was tried.", "The values leave out spin–orbit coupling."], "values": {"surface_energy_J_per_m2": 2.02, "work_function_eV": 4.5, "tensile_surface_stress_averaged_over_directions_N_per_m": 1.0, "outer_atoms_move_out_from_slab_middle_A": {"Cu": -0.25}}, "structure": {"cell": {"a": 5.071, "b": 8.055, "c": 5.204}, "sites": [["Ir", "4g", 0, 0.25, 0.3195], ["Cu", "4a", 0.25, 0, 0], ["Al", "4b", 0.25, 0, 0.5], ["Al", "4g", 0, 0.25, 0.8279]], "relaxed_in": "r²SCAN", "starting_structure": "a calculated one from the Materials Project", "slab": {"atoms": 48, "thickness_A": 15.6, "surface_cell": {"a": 5.07, "b": 8.06, "gamma": 90.0}}}, "ground_state": {"method": "r²SCAN", "program": "dft", "energy_above_hull_meV_per_atom": 0, "magnetic_order": "none"}, "notes_on_the_results": {"notes": ["Another cut of this face gives 2.15 J/m², as the mean of its two sides."]}, "run_times": {"this_property": ["The learned potential PET-OMat, first guess at the structure, which DFT may not use (8 atoms): 6 s on 4 vCPUs (AMD EPYC).", "The learned potential PET-OMat, screening and relaxations of candidate slabs, 3 runs (at most 112 atoms): from 33 s (1 face) to 97 s (13 faces) on 16 vCPUs (Intel Xeon), summing to 2.8 min.", "r²SCAN relaxation in a fixed cell, 4 runs (cell with vacuum): from 21 s (24 atoms, 56 k-points, 4 steps) to 59 s (48 atoms, 40 k-points, 5 steps) on 16 vCPUs (AMD EPYC), summing to 2.1 min.", "r²SCAN single point, 8 runs: from 11 s (8 atoms, 1,872 k-points) to 68 s (48 atoms, 77 k-points, cell with vacuum) on 16 vCPUs (AMD EPYC), summing to 3.8 min.", "Together these used 2.3 vCPU-hours.", "These runs were for 4 cuts of its faces together."]}}